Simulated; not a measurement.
{"formula": "C5H14Cl2N2O3Pt", "space_group": "P-1", "property": "band gap", "method": {"name": "HSE06, without phonons or spin–orbit coupling, but for the values that name the coupling", "program": "dft", "known_error": "In our tests on crystals of molecules or rare-gas atoms, HSE06's gap was 2 to 4.6 eV narrower than our G₀W₀'s and 3.8 narrower than one measured band gap, though 0.3 above one edge of absorption."}, "notes": ["If this gap lies between the filled and the empty d levels of Pt, excitations within that shell can absorb light far below it.", "The change that spin–orbit coupling makes to the gap is from HSE06 made self-consistent with it.", "Coordinates of k are in the reciprocal axes of the conventional cell."], "values": {"band_gap_eV": 4.03, "gap_type": "indirect", "valence_top_at": "zone-boundary point k = (0.5, 0, 0)", "conduction_bottom_at": "zone-boundary point k = (0.5, 0, −0.5)", "least_direct_gap_eV": 4.07, "least_direct_gap_at": "zone-boundary point k = (0.5, −0.5, 0)", "band_gap_with_spin_orbit_eV": 3.82, "least_direct_gap_with_spin_orbit_eV": 3.87}, "structure": {"cell": {"a": 7.349, "b": 8.483, "c": 9.207, "alpha": 102.97, "beta": 101.68, "gamma": 99.53}, "sites": [["N", "2i", 0.156, 0.1573, 0.204], ["N", "2i", 0.1678, 0.8424, 0.961], ["H", "2i", 0.0788, 0.3464, 0.4542], ["H", "2i", 0.1144, 0.1082, 0.2884], ["H", "2i", 0.1273, 0.5396, 0.4079], ["H", "2i", 0.1434, 0.4631, 0.7671], ["H", "2i", 0.1621, 0.5345, 0.1271], ["H", "2i", 0.1994, 0.3473, 0.0158], ["H", "2i", 0.276, 0.6212, 0.7091], ["H", "2i", 0.3104, 0.4318, 0.4409], ["H", "2i", 0.3475, 0.6065, 0.8992], ["H", "2i", 0.3682, 0.463, 0.1914], ["H", "2i", 0.3772, 0.9852, 0.1108], ["H", "2i", 0.4078, 0.1834, 0.3425], ["H", "2i", 0.3875, 0.8008, 0.4567], ["H", "2i", 0.4123, 0.166, 0.5722], ["Pt", "1a", 0, 0, 0], ["Pt", "1b", 0, 0, 0.5], ["C", "2i", 0.1086, 0.3273, 0.2219], ["C", "2i", 0.1029, 0.707, 0.8524], ["C", "2i", 0.1584, 0.4166, 0.3923], ["C", "2i", 0.2174, 0.4236, 0.1325], ["C", "2i", 0.2238, 0.5915, 0.8054], ["O", "2i", 0.3543, 0.1672, 0.227], ["O", "2i", 0.3561, 0.877, 0.034], ["O", "2i", 0.4876, 0.2258, 0.5171], ["Cl", "2i", 0.1133, 0.8248, 0.3275], ["Cl", "2i", 0.2638, 1.0185, 0.6933]], "relaxed_in": "r²SCAN+rVV10", "starting_structure": "a measured one from the Crystallography Open Database"}, "ground_state": {"method": "r²SCAN+rVV10", "program": "dft", "energy_above_hull_meV_per_atom": 286, "band_gap_eV": 2.79, "band_gap_with_spin_orbit_eV": 2.55, "magnetic_order": "none"}, "run_times": {"this_property": ["HSE06 single point with band energies (54 atoms, 18 k-points, bands at 6 k-points): 35 s on 32 vCPUs (Intel Xeon).", "HSE06 single point with band energies (54 atoms, 12 k-points, bands at 3 k-points): 51 s on 16 vCPUs (Intel Xeon).", "HSE06+SOC single point with band energies (54 atoms, 12 k-points, bands at 3 k-points): 3.5 min on 32 vCPUs (Intel Xeon).", "Together these used 2.4 vCPU-hours."]}}